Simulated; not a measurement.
{"formula": "LiGdCr2O8", "space_group": "I-4m2", "property": "Mössbauer parameters", "of": {"nucleus": "155Gd"}, "method": {"name": "r²SCAN", "program": "dft", "known_error": "In our tests its isomer shifts missed 17 measured ones by 0.02 mm/s on average, of a range of 0.7."}, "notes": ["The parameters are for atoms at rest. Velocities are for the γ ray of 86.5 keV. The coupling is eQVzz, for the ground level's tabulated quadrupole moment Q of +1270 mb (Stone, IAEA, INDC(NDS)-0833, 2021).", "The isomer shift is against a source in SmPd₃, from the density at the nucleus by a straight line that is fitted to the measured shifts of 17 sites. Thirteen of those sites are in closely related silicides, and none is in an oxide. In our tests on three metals, Vzz was 0.4 to 1.6 times the measured one.", "Spin–orbit coupling is left out, which can move the gradients at and beside Gd. In our tests it moved some heavy elements' by next to nothing, and Bi's in Bi₂Se₃ by over half.", "The gradients are those of the magnetic state, whose order, uneven filling of the orbitals or slight distortion can give a site a gradient or an asymmetry that the structure's symmetry forbids.", "The remaining notes are on the crystal's structure and ground state.", "The gap in r²SCAN is typically 20 to 30% too narrow, by our tests.", "r²SCAN can choose the wrong magnetic order, or give one to a crystal that really has none."], "caution": "The crystal's structure or ground state is in some doubt; see the notes after the results.", "values": {"sites": {"Gd": {"isomer_shift_mm_per_s": 0.61, "quadrupole_coupling_mm_per_s": 2.91, "Vzz_1e21_V_per_m2": 6.62, "asymmetry": 0, "Vzz_axis": "along c"}}}, "structure": {"cell": {"a": 7.102, "c": 6.196}, "sites": [["Li", "2a", 0, 0, 0], ["Gd", "2c", 0, 0.5, 0.25], ["Cr", "2b", 0, 0, 0.5], ["Cr", "2d", 0, 0.5, 0.75], ["O", "8i", 0.1844, 0, 0.6577], ["O", "8i", 0.3182, 0, 0.0859]], "relaxed_in": "r²SCAN", "starting_structure": "a calculated one, made by putting other elements into a structure from the Materials Project or the Crystallography Open Database and relaxing it with the learned potential PET-OMat"}, "ground_state": {"method": "r²SCAN", "program": "dft", "energy_above_hull_meV_per_atom": 3, "magnetic_order": "ferromagnetic", "kind_of_order_is_decided_in_this_method": false}, "notes_on_the_results": {"notes": ["No hyperfine field is given, since in our tests at Eu and Gd its contact part was 3 to 8 times the whole measured field.", "The remaining notes are on the crystal's structure and ground state.", "The magnetic order is undecided, since the lowest states are too close to rank with confidence."]}, "run_times": {"this_property": ["r²SCAN single point with electric field gradients (12 atoms, 256 k-points, spin-polarised): 2.4 min on 4 vCPUs (Intel Xeon)."]}}